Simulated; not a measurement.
{"formula": "CaTi(PO4)2", "space_group": "P-3m1", "property": "orbital make-up of the electronic states", "method": {"name": "r²SCAN, with Löwdin's projections of the states", "program": "our DFT code", "known_error": "In our tests on 61 crystals, our DFT code and VASP agreed within 0.05 eV on a centre and 1 point on a share nine times in ten, but another choice of orbitals often changes a share by 10 to 60% of itself, and typically moves a centre by 0.1 eV, or by 0.3 for an early metal's d and 0.7 for a metal's p."}, "notes": ["Our DFT code projects the states on free atoms' orbitals, made orthogonal by Löwdin's method, and our own script averages over energy, so counts and shares are approximate.", "A shell's centre is the mean energy of the middle 80% of its filled states, over all its element's atoms, and its marks are the means around their 10% and 90% points. Its count includes its share of the bonds, so a formally empty shell has one too.", "What a shell has below the lowest energy that is counted, as in the 2s bands of N, O and F, is left out, so its count can be short.", "Energies are from the valence-band top, and states are counted down to −12 eV. A shell may have gaps between its marks, so its centre is a mean and needn't be a level. Weight in a distant band can pull a mark far out, and the centre too.", "The shares of the highest filled and the lowest empty state are means over any states that are degenerate with them. Those within 0.3 eV can differ, since a flatter band nearby can outweigh that state.", "The rest of the states lies in shells that aren't named, such as most elements' outer s, or in no orbital, as between the atoms. Most metals' empty p shells aren't projected on, so their neighbours' counts and shares take in part of that weight.", "The empty d shell of Ca is projected on for the shares, and not for the counts.", "The d shell of Ca is wide enough to take in part of the neighbours' states, so its weight in the filled states can be too high.", "The remaining notes are on the crystal's structure and ground state.", "The gap in r²SCAN is typically 20 to 30% too narrow, by our tests."], "caution": "The crystal's structure or ground state is in some doubt; see the notes after the results.", "structure": {"cell": {"a": 5.109, "c": 6.492}, "sites": [["Ca", "1a", 0, 0, 0], ["Ti", "1b", 0, 0, 0.5], ["P", "2d", "1/3", "2/3", 0.2302], ["O", "2d", "1/3", "2/3", -0.0004], ["O", "6i", 0.1701, 0.8299, 0.3147]], "relaxed_in": "r²SCAN", "starting_structure": "a calculated one from the Alexandria database"}, "values": {"filled_shells": {"Ti 3d": {"electrons_per_atom": 1.9, "centre_eV": -4.45, "lower_mark_eV": -7.8, "upper_mark_eV": -1.5}, "P 3p": {"electrons_per_atom": 1.0, "centre_eV": -5.15, "lower_mark_eV": -6.8, "upper_mark_eV": -2.2}, "O 2p": {"electrons_per_atom": 5.0, "centre_eV": -2.9, "lower_mark_eV": -6.6, "upper_mark_eV": -0.5}}, "shares_within_0.3_eV_of_the_valence_band_top_percent": {"O 2p": 95, "Ca 3d": 1, "Ti 3d": 1, "P 3p": 1, "the rest": 2}, "shares_within_0.3_eV_of_the_conduction_band_bottom_percent": {"Ti 3d": 82, "O 2p": 10, "P 3p": 4, "Ca 3d": 1, "the rest": 4}, "shares_of_the_highest_filled_state_percent": {"O 2p": 98, "P 3p": 1, "the rest": 2}, "shares_of_the_lowest_empty_state_percent": {"Ti 3d": 82, "O 2p": 6, "P 3p": 5, "Ca 3d": 2, "the rest": 6}}, "ground_state": {"method": "r²SCAN", "program": "our DFT code", "energy_above_hull_meV_per_atom": 54, "magnetic_order": "none"}, "notes_on_the_results": {"notes": ["The remaining notes are on the crystal's structure and ground state.", "Another structure of this formula, one built by analogy with a form of CaGeP₂O₈, in space group C2/c, lies 49 meV per atom below the crystal."]}, "run_times": {"this_property": ["Our DFT code, r²SCAN single point with density of states, 2 runs (12 atoms, 144 k-points, 1,521-point k-mesh for the density of states): 13 to 18 s each on 16 vCPUs (Intel Xeon).", "Of these, the runs added for the analysis of the shells (methods run: r²SCAN) used 3.5 vCPU-minutes.", "Of these, the runs added for the analysis of the band edges (methods run: r²SCAN) used 4.8 vCPU-minutes.", "A calculation may also rest on runs that weren't added for it."]}}